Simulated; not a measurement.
{"formula": "AgAu2PS4", "space_group": "I222", "property": "Raman spectrum", "method": {"name": "harmonic modes at Γ, from force constants by displacements in r²SCAN+rVV10, and Born charges and Raman tensors by perturbation theory in r²SCAN, with Placzek's formula for a powder's areas at 532 nm and 300 K, off resonance", "program": "The DFT code, with our own scripts for the modes, their symmetries and their areas", "known_error": "In our tests on 40 insulators, half of 110 measured Raman lines were met within 1.4%, and nine in ten within 7%; none of those crystals had an imaginary mode at Γ."}, "notes": ["Strongest means of largest area. Widths aren't calculated, and a narrow line may stand taller.", "A mode whose frequency is imaginary or zero has no Raman strength.", "Only a few kinds of bond are examined in naming a mode's motion, so it may also stretch others.", "A negative frequency is an imaginary one.", "Stability away from Γ wasn't calculated.", "The values leave out spin–orbit coupling.", "The remaining notes are on the crystal's structure and ground state.", "r²SCAN+rVV10 puts Cu's and Ag's filled d levels too high, so such a compound's gap is typically 0.6 to 1.1 eV too narrow, and can close.", "With spin–orbit coupling a gap in r²SCAN+rVV10 is usually too narrow, so it needn't be nearer the real one than the gap without."], "caution": "Some of these results are doubtful; see the notes after them.", "structure": {"cell": {"a": 6.026, "b": 6.352, "c": 8.967}, "sites": [["Ag", "2a", 0, 0, 0], ["Au", "4h", 0.5, 0.2561, 0], ["P", "2d", 0, 0.5, 0], ["S", "8k", 0.1847, 0.3118, 0.8558]], "relaxed_in": "r²SCAN+rVV10", "starting_structure": "a calculated one from the Alexandria database"}, "values": {"lines_allowed_by_symmetry": 21, "strongest_line_cm-1": null, "strongest_line_percent_of_area": null, "strongest_line_efficiency_1e-9_per_cm_per_sr": null, "total_efficiency_1e-9_per_cm_per_sr": null, "lines": [{"frequency_cm-1": -56, "symmetry": "B3", "area_percent_of_strongest": null, "kinetic_energy_and_motion": "Ag 71%"}, {"frequency_cm-1": 10, "symmetry": "B1", "area_percent_of_strongest": null, "kinetic_energy_and_motion": "Ag 74%"}, {"frequency_cm-1": 52, "symmetry": "B3", "area_percent_of_strongest": null, "kinetic_energy_and_motion": "Au 92%"}, {"frequency_cm-1": 64, "symmetry": "A", "area_percent_of_strongest": null, "kinetic_energy_and_motion": "Au 100%"}, {"frequency_cm-1": 75, "symmetry": "B2", "area_percent_of_strongest": null, "kinetic_energy_and_motion": "Au 39%, Ag 38%, S 19%"}, {"frequency_cm-1": 78, "symmetry": "B1", "area_percent_of_strongest": null, "kinetic_energy_and_motion": "Au 80%"}, {"frequency_cm-1": 114, "symmetry": "B1", "area_percent_of_strongest": null, "kinetic_energy_and_motion": "S 50%, Au 26%, P 21%"}, {"frequency_cm-1": 137, "symmetry": "B3", "area_percent_of_strongest": null, "kinetic_energy_and_motion": "S 87%"}, {"frequency_cm-1": 163, "symmetry": "B1", "area_percent_of_strongest": null, "kinetic_energy_and_motion": "S 84%"}, {"frequency_cm-1": 170, "symmetry": "B2", "area_percent_of_strongest": null, "kinetic_energy_and_motion": "S 43%, Ag 41%, P 15%"}, {"frequency_cm-1": 219, "symmetry": "B3", "area_percent_of_strongest": null, "kinetic_energy_and_motion": "S 53%, P 29%, Au 17%"}, {"frequency_cm-1": 225, "symmetry": "A", "area_percent_of_strongest": null, "kinetic_energy_and_motion": "S 100%"}, {"frequency_cm-1": 256, "symmetry": "B2", "area_percent_of_strongest": null, "kinetic_energy_and_motion": "S 79%, P 16%"}, {"frequency_cm-1": 302, "symmetry": "B2", "area_percent_of_strongest": null, "kinetic_energy_and_motion": "S 99%"}, {"frequency_cm-1": 323, "symmetry": "B3", "area_percent_of_strongest": null, "kinetic_energy_and_motion": "S 84%"}, {"frequency_cm-1": 335, "symmetry": "A", "area_percent_of_strongest": null, "kinetic_energy_and_motion": "S 100%"}, {"frequency_cm-1": 341, "symmetry": "B1", "area_percent_of_strongest": null, "kinetic_energy_and_motion": "S 87%"}, {"frequency_cm-1": 378, "symmetry": "A", "area_percent_of_strongest": null, "kinetic_energy_and_motion": "S 100%"}, {"frequency_cm-1": 482, "symmetry": "B3", "area_percent_of_strongest": null, "kinetic_energy_and_motion": "P 60%, S 40%; stretches P–S"}, {"frequency_cm-1": 491, "symmetry": "B2", "area_percent_of_strongest": null, "kinetic_energy_and_motion": "P 59%, S 40%; stretches P–S"}, {"frequency_cm-1": 521, "symmetry": "B1", "area_percent_of_strongest": null, "kinetic_energy_and_motion": "P 64%, S 36%; stretches P–S"}], "optical_modes_by_where_symmetry_allows_them": {"Raman": "4A", "Raman and infrared": "6B1 + 5B2 + 6B3"}, "mean_electronic_permittivity": 6.84}, "ground_state": {"method": "r²SCAN+rVV10", "program": "dft", "energy_above_hull_meV_per_atom": 40, "magnetic_order": "none"}, "notes_on_the_results": {"notes": ["Its lines under 50 cm⁻¹ aren't counted among the strongest, in the shares or in the efficiencies. They lie close to the laser's own line, and their areas go nearly as the inverse square of an unsure frequency. As calculated, and in percent of the strongest line above 50 cm⁻¹, the area is 220 at 10 cm⁻¹.", "By the unsettled areas, the line of largest area above 50 cm⁻¹, at 378 cm⁻¹ and of symmetry A, has an efficiency of 2130 × 10⁻⁹ per cm and steradian, and 33% of the area of all the transverse lines above 50 cm⁻¹. Together, they have 6457 × 10⁻⁹ per cm and steradian.", "The line at 64 cm⁻¹ is 79% as strong as the strongest, so the calculation's error could make them change places.", "No strongest line or area counts as a value, since the structure is unstable as calculated.", "In the vibration at 378 cm⁻¹, with the largest move of an atom taken as 0.1 Å, the first-order changes of length include +0.10 Å for P–S (2.08 Å long), −0.02 Å for Au–S (2.33 Å long) and +0.02 Å for Ag–S (2.61 Å long).", "With a least direct gap of only 1.56 eV in r²SCAN+rVV10, the Raman strengths are rough, and in our test a gap of 1.2 eV gave ZnO the wrong strongest line. They grow fast as a gap narrows, so any error in the gap shows in them, and a laser of 2.33 eV that is near the real gap, or above it, gives other strengths, by resonance.", "An imaginary frequency means that in r²SCAN+rVV10 the crystal would distort along that vibration. Moving the atoms along the vibration at 56i cm⁻¹ would lower the space group to C2.", "Polar modes are given at their transverse frequencies, with only the Raman area that is scattered within about 15 cm⁻¹ of those. Their longitudinal and oblique waves scatter at other frequencies, up to 528 cm⁻¹, and are left out of the lines, the total and the shares."]}, "run_times": {"this_property": ["r²SCAN+rVV10 finite-difference Γ-point phonons with their ground state (8 atoms, 108 k-points): 46 s on 16 vCPUs (AMD EPYC).", "r²SCAN DFPT permittivity and Born charges with their ground state (8 atoms, 108 k-points, further k-points of its own for the field's response): 33 s on 16 vCPUs (AMD EPYC).", "r²SCAN DFPT Raman tensors and χ⁽²⁾ with their ground state (8 atoms, 4×4×4 k-mesh, 6×6×6 k-mesh for the density and further k-points of its own for the field's response): 2.4 min on 16 vCPUs (AMD EPYC).", "Together these used 59 vCPU-minutes."]}}